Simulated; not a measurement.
{"formula": "C12H24Si3", "space_group": "Fdd2", "property": "relaxed structure and formation energy", "method": {"name": "r²SCAN+rVV10", "program": "dft", "known_error": "On molecular and organic crystals with hydrogen in our tests, none with a Hubbard U, it put 14 formation energies 0.1 eV per atom below their measured enthalpies, and made volumes 5% too small, on average. Its competing phases and elements may have used any of our builds. Put on one zero, their energies agreed within 0.13 meV per atom in nine of ten, but about one magnetic run in fifty ended in another state."}, "notes": ["The hull is built from a list of measured and predicted phases of these elements, in the same method. Most of those were relaxed by a learned potential and then loosely by DFT, which in a few left the potential's cell as it was.", "The formation energy leaves out zero-point energy, which matters with so much hydrogen.", "The cohesive energy is relative to free atoms, and not to free molecules.", "An organic compound can lie far above the hull and still keep, since its bonds change only over high barriers.", "The groups are judged by their atoms' distances, and leave out bonds to metals.", "A label such as Si1 counts that element's sites, in the structure's order.", "The formation energy is relative to diamond Si, graphite and H₂ molecules.", "Our list of phases has no other structure of this formula, so none was compared.", "In a crystal of molecules, the gap in r²SCAN+rVV10 was typically 35 to 45% narrower than by G₀W₀ in our tests."], "values": {"formation_energy_eV_per_atom": -0.106, "energy_above_hull_meV_per_atom": 142, "cohesive_energy_eV_per_atom": 4.29, "band_gap_eV": 4.95, "gap_is_direct": false, "least_direct_gap_eV": 5.02, "density_g_per_cm3": 1.05, "volume_Å3_per_atom": 10.26, "magnetic_order": "none", "covalent_groups_of_non_metals_per_formula_unit": {"C12H24Si3": 1}, "dimensions_of_bonding": 0, "is_polar": true, "nearest_neighbours_Å": {"C–H": 1.09, "C–C": 1.22, "Si–C": 1.83}, "neighbours": {"Si1 and Si2": "4 C at 1.83 to 1.86 Å [SiC₄ tetrahedron]", "C1, C2, C3 and C6": "3 H at 1.09 Å and 1 Si at 1.86 Å", "C4 and C5": "1 C at 1.22 Å and 1 Si at 1.83 to 1.84 Å (C–C–Si 177 to 178°)", "H1, H2, H3, H4, H5, H6, H7, H8, H9, H10, H11 and H12": "1 C at 1.09 Å"}, "lowest_mixture_of_other_formulas": [{"formula": "CH4", "space_group": "I-43m", "share_of_atoms": 0.769, "formation_energy_eV_per_atom": -0.258, "structure_is_from": "the Materials Project"}, {"formula": "SiC", "space_group": "P6_3mc", "share_of_atoms": 0.154, "formation_energy_eV_per_atom": -0.324, "structure_is_from": "the Materials Project"}, {"formula": "C", "share_of_atoms": 0.077}], "energy_above_that_mixture_meV_per_atom": 142}, "structure": {"cell": {"a": 18.302, "b": 30.57, "c": 5.721}, "sites": [["Si", "8a", 0, 0, 0], ["Si", "16b", 0.0657, 0.1753, 0.7759], ["C", "16b", -0.006, 0.1563, 0.984], ["C", "16b", 0.0269, 0.2129, 0.5512], ["C", "16b", 0.0459, 0.0416, 0.1867], ["C", "16b", 0.0672, 0.4732, 0.3109], ["C", "16b", 0.1137, 0.4548, 0.1935], ["C", "16b", 0.1098, 0.127, 0.636], ["H", "16b", 0.0046, 0.0588, 0.2898], ["H", "16b", 0.0067, 0.243, 0.631], ["H", "16b", 0.019, 0.3027, -0.038], ["H", "16b", 0.0186, 0.141, 0.1375], ["H", "16b", 0.0411, 0.3171, 0.544], ["H", "16b", 0.0404, 0.3682, 0.3988], ["H", "16b", 0.0676, 0.2212, 0.4188], ["H", "16b", 0.0686, 0.1058, 0.5572], ["H", "16b", 0.0764, 0.0655, 0.084], ["H", "16b", 0.0831, 0.0256, 0.3094], ["H", "16b", 0.1023, 0.3869, 0.7486], ["H", "16b", 0.1098, 0.3575, 0.0132]], "relaxed_in": "r²SCAN+rVV10", "before_relaxation": {"source": "a measured one from the Crystallography Open Database", "space_group": "Fdd2", "cell": {"a": 18.3, "b": 32.309, "c": 5.889}, "sites": [["Si", "8a", 0, 0, 0], ["Si", "16b", 0.0696, 0.1759, 0.792], ["C", "16b", 0.0006, 0.1564, 0.9942], ["C", "16b", 0.027, 0.2119, 0.5839], ["C", "16b", 0.0491, 0.0379, 0.1779], ["C", "16b", 0.0654, 0.4727, 0.3145], ["C", "16b", 0.1103, 0.4545, 0.2035], ["C", "16b", 0.1142, 0.1319, 0.6424], ["H", "16b", 0.0141, 0.0542, 0.2631], ["H", "16b", 0.0137, 0.2374, 0.6598], ["H", "16b", 0.0165, 0.3009, 0.0205], ["H", "16b", 0.0245, 0.1402, 0.111], ["H", "16b", 0.0245, 0.3204, 0.5638], ["H", "16b", 0.0344, 0.3607, 0.4141], ["H", "16b", 0.0614, 0.2178, 0.463], ["H", "16b", 0.0775, 0.1158, 0.5631], ["H", "16b", 0.0779, 0.056, 0.0817], ["H", "16b", 0.0811, 0.0234, 0.2823], ["H", "16b", 0.1005, 0.3925, 0.784], ["H", "16b", 0.111, 0.3645, 0.0022]]}}, "measured": ["Measured at 223 K: a = 18.300 Å, b = 32.309 Å and c = 5.889 Å (Ugolotti et al., Chemical communications (Cambridge, England), 2010; COD 7105481). The relaxed volume is 8.1% smaller. In the measured cell, the relaxed fractional coordinates put every atom but H within 0.18 Å of its measured place, and every H within 0.37 Å. A measured place of H is often rough, above all where it was found with X-rays, which hardly see H and put it too near the atom that it is bonded to."], "notes_on_the_results": {"notes": ["DFT reaches this structure both by itself and after a learned potential has taken the relaxation's first steps. No distortion of lower symmetry was looked for, except any that an order of spins or orbitals brings, so the crystal may be unstable against one.", "Its volume ends 8% smaller than in the measured structure from which it began. The calculation leaves out thermal and zero-point expansion.", "The strongest bonds, judged by their lengths, form separate Si₃C₁₂H₂₄ groups, and the shortest contact between those is H–H at 2.37 Å. Between atoms other than H it is C–C at 3.52 Å.", "No moments survive from a start with parallel spins.", "The band gap is indirect, from a point near k = (0, 0, 0.41) to the zone-boundary point k = (1, 0, 0). The least direct gap lies at a point near k = (0.83, 0, 0). Here k is in the reciprocal axes of the conventional cell."]}, "run_times": {"relaxation_and_ground_state": ["The learned potential PET-MAD, first guess at the structure, which DFT may not use (78 atoms): 40 s on 4 vCPUs (AMD EPYC).", "r²SCAN+rVV10 single point, 2 runs (78 atoms, 20 k-points, spin-polarised): 22 to 25 s each on 16 vCPUs (AMD EPYC).", "r²SCAN+rVV10 relaxation, 3 runs (78 atoms): from 25 s (20 k-points, 8 steps) to 34 s (81 k-points, 2 steps) on 16 vCPUs (AMD EPYC), summing to 85 s.", "r²SCAN+rVV10 single point with band energies, 3 runs (78 atoms, 20 k-points): from 17 s (bands at 7 k-points) to 76 s (bands at 32 k-points) on 16 vCPUs, summing to 2.0 min.", "Together these used 69 vCPU-minutes."]}}